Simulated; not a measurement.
{"formula": "Ga4Al2O9", "space_group": "P-3c1", "property": "phonon spectrum", "method": {"name": "harmonic phonons by finite displacements in r²SCAN", "program": "The DFT code for the forces and phonopy 4.13 for the interpolation, with our own scripts for the force constants and sums", "known_error": "In our tests of r²SCAN on insulators without moments, the highest optical frequency at Γ, without any longitudinal shift, was typically 1.3% from the measured one (91 crystals) and the entropy at 298 K 1.2% (62), with nine in ten within about 6 and 4%, but one soft polar mode was 30% too low."}, "notes": ["The force constants are from frozen waves at 4 distinct wavevectors, on a superlattice that is at least 9 Å across.", "The LO–TO splitting is from Born charges and ε∞ found by perturbation theory with r²SCAN.", "The optical frequencies at Γ are without the shift of the longitudinal modes.", "On a superlattice under 10 Å across the displacements may be off by 5% or more, since it has few of the long waves on which they rest.", "The sums over the modes are given whether or not the crystal survives to each temperature, and leave out anharmonicity and thermal expansion.", "An instability between the calculated wavevectors could be missed, as could a weak one to a uniform strain.", "The Debye temperature is that of a Debye spectrum with the same mean frequency, and can lie far from the usual one, which rests on the sound waves.", "The dispersion's lines are in the reciprocal axes of the conventional cell, and run from Γ up to the wave that doubles the primitive cell. A point with * is interpolated, which is least sure for the lowest branches, and can make a real mode imaginary. At ζ = 0 the longitudinal modes have their shift for that direction. On a superlattice under 10 Å across, a low mode with * can be off by half or more, as one was in our test of HfVGe.", "The remaining notes are on the crystal's structure and ground state.", "The gap in r²SCAN is typically 20 to 30% too narrow, by our tests."], "structure": {"cell": {"a": 4.91, "c": 13.298}, "sites": [["Ga", "4d", "1/3", "2/3", 0.0228], ["Ga", "4d", "1/3", "2/3", 0.3121], ["Al", "4c", 0, 0, 0.1482], ["O", "6f", 0.2948, 0, 0.25], ["O", "12g", 0.0287, 0.3517, 0.9153]], "relaxed_in": "r²SCAN", "starting_structure": "a calculated one from the Alexandria database"}, "values": {"has_imaginary_modes": false, "highest_frequency_cm-1": 780, "optical_frequencies_at_gamma_cm-1": [99, 99, 107, 107, 163, 166, 177, 177, 177, 204, 204, 207, 213, 247, 248, 248, 259, 262, 271, 271, 292, 292, 297, 319, 319, 336, 336, 338, 338, 342, 342, 351, 351, 371, 378, 378, 379, 379, 401, 401, 415, 415, 420, 424, 424, 438, 452, 452, 466, 466, 477, 489, 489, 489, 491, 497, 502, 502, 508, 508, 518, 523, 523, 555, 586, 590, 590, 599, 609, 614, 618, 618, 622, 622, 654, 657, 673, 673, 688, 688, 706, 706, 718, 721, 745, 748, 756], "highest_longitudinal_frequency_at_gamma_cm-1": 780, "frequencies_at_zone_boundary_cm-1": {"A": [53, 53, 53, 53, 104, 104, 148, 148, 148, 148, 166, 166, 227, 227, 227, 227, 234, 234, 237, 237, 284, 284, 284, 284, 304, 304, 324, 324, 324, 324, 345, 345, 345, 345, 359, 359, 359, 359, 395, 395, 395, 395, 419, 419, 419, 419, 430, 430, 461, 461, 461, 461, 477, 477, 487, 487, 490, 490, 490, 490, 510, 510, 519, 519, 519, 519, 591, 591, 597, 597, 597, 597, 613, 613, 651, 651, 651, 651, 656, 656, 700, 700, 700, 700, 719, 719, 746, 746, 757, 757], "M": [134, 135, 144, 148, 149, 153, 162, 168, 172, 182, 184, 193, 196, 198, 206, 212, 227, 234, 243, 255, 255, 265, 267, 272, 275, 277, 317, 324, 325, 333, 334, 348, 352, 358, 363, 366, 366, 371, 380, 388, 397, 405, 405, 413, 413, 425, 432, 437, 443, 444, 447, 448, 454, 464, 474, 480, 484, 494, 497, 507, 509, 527, 529, 531, 547, 548, 561, 564, 570, 579, 586, 600, 600, 618, 618, 622, 625, 649, 675, 694, 704, 705, 709, 712, 714, 731, 731, 734, 741, 762], "L": [139, 139, 141, 141, 154, 154, 164, 164, 178, 178, 188, 188, 196, 196, 209, 209, 235, 235, 248, 248, 259, 259, 267, 267, 277, 277, 314, 314, 338, 338, 346, 346, 352, 352, 356, 356, 374, 374, 388, 388, 394, 394, 404, 404, 425, 425, 433, 433, 444, 444, 449, 449, 461, 461, 475, 475, 490, 490, 506, 506, 515, 515, 524, 524, 551, 551, 562, 562, 577, 577, 590, 590, 607, 607, 623, 623, 637, 637, 684, 684, 700, 700, 715, 715, 723, 723, 733, 733, 752, 752]}, "dispersion_cm-1": {"(ζ, 0, 0)": {"ζ = 0": [0, 0, 0, 99, 99, 107, 107, 163, 166, 177, 177, 178, 204, 204, 207, 213, 247, 248, 248, 259, 262, 271, 271, 292, 292, 297, 319, 323, 336, 336, 338, 342, 342, 351, 351, 369, 371, 378, 379, 379, 379, 401, 415, 415, 419, 420, 424, 428, 438, 452, 452, 466, 468, 477, 489, 489, 489, 491, 497, 502, 502, 508, 508, 518, 523, 555, 584, 586, 590, 599, 609, 614, 618, 618, 622, 622, 654, 657, 673, 673, 688, 688, 706, 706, 718, 721, 745, 748, 756, 780], "ζ = 1/4*": [78, 94, 114, 131, 141, 143, 158, 160, 161, 166, 177, 200, 202, 206, 213, 225, 226, 232, 242, 251, 259, 260, 264, 268, 284, 287, 320, 330, 332, 335, 340, 342, 347, 353, 357, 363, 370, 372, 380, 388, 394, 399, 402, 414, 417, 423, 433, 439, 443, 449, 450, 457, 460, 463, 470, 478, 479, 490, 503, 504, 524, 527, 529, 538, 552, 552, 556, 559, 569, 588, 591, 604, 609, 622, 623, 631, 631, 651, 670, 683, 691, 703, 705, 714, 716, 721, 736, 747, 750, 773], "ζ = 1/2": [134, 135, 144, 148, 149, 153, 162, 168, 172, 182, 184, 193, 196, 198, 206, 212, 227, 234, 243, 255, 255, 265, 267, 272, 275, 277, 317, 324, 325, 333, 334, 348, 352, 358, 363, 366, 366, 371, 380, 388, 397, 405, 405, 413, 413, 425, 432, 437, 443, 444, 447, 448, 454, 464, 474, 480, 484, 494, 497, 507, 509, 527, 529, 531, 547, 548, 561, 564, 570, 579, 586, 600, 600, 618, 618, 622, 625, 649, 675, 694, 704, 705, 709, 712, 714, 731, 731, 734, 741, 762]}, "(ζ, ζ, 0)": {"ζ = 0": [0, 0, 0, 99, 99, 107, 107, 163, 166, 177, 177, 178, 204, 204, 207, 213, 247, 248, 248, 259, 262, 271, 271, 292, 292, 297, 319, 323, 336, 336, 338, 342, 342, 351, 351, 369, 371, 378, 379, 379, 379, 401, 415, 415, 419, 420, 424, 428, 438, 452, 452, 466, 468, 477, 489, 489, 489, 491, 497, 502, 502, 508, 508, 518, 523, 555, 584, 586, 590, 599, 609, 614, 618, 618, 622, 622, 654, 657, 673, 673, 688, 688, 706, 706, 718, 721, 745, 748, 756, 780], "ζ = 1/3*": [132, 142, 142, 144, 149, 149, 176, 178, 178, 179, 186, 186, 198, 198, 201, 201, 226, 235, 237, 244, 244, 252, 252, 271, 292, 305, 321, 321, 332, 332, 342, 342, 346, 357, 357, 364, 378, 379, 379, 394, 402, 402, 407, 407, 410, 424, 424, 439, 448, 453, 453, 462, 462, 462, 480, 482, 489, 489, 491, 491, 503, 516, 516, 531, 531, 550, 554, 577, 580, 580, 592, 592, 603, 603, 618, 622, 622, 637, 689, 697, 697, 708, 718, 718, 724, 730, 730, 734, 742, 742], "ζ = 1/2": [134, 135, 144, 148, 149, 153, 162, 168, 172, 182, 184, 193, 196, 198, 206, 212, 227, 234, 243, 255, 255, 265, 267, 272, 275, 277, 317, 324, 325, 333, 334, 348, 352, 358, 363, 366, 366, 371, 380, 388, 397, 405, 405, 413, 413, 425, 432, 437, 443, 444, 447, 448, 454, 464, 474, 480, 484, 494, 497, 507, 509, 527, 529, 531, 547, 548, 561, 564, 570, 579, 586, 600, 600, 618, 618, 622, 625, 649, 675, 694, 704, 705, 709, 712, 714, 731, 731, 734, 741, 762]}, "(0, 0, ζ)": {"ζ = 0": [0, 0, 0, 99, 99, 107, 107, 163, 166, 177, 177, 177, 204, 204, 207, 228, 247, 248, 248, 259, 262, 271, 271, 292, 292, 319, 319, 330, 336, 336, 338, 338, 342, 342, 351, 351, 378, 378, 379, 379, 401, 401, 415, 415, 420, 424, 424, 438, 452, 452, 466, 466, 477, 477, 489, 489, 490, 491, 497, 502, 502, 508, 508, 518, 523, 523, 586, 590, 590, 599, 609, 614, 618, 618, 622, 622, 654, 657, 673, 673, 688, 688, 706, 706, 718, 720, 745, 748, 756, 758], "ζ = 1/4*": [26, 26, 53, 78, 78, 127, 127, 148, 164, 167, 167, 169, 212, 212, 222, 229, 241, 241, 244, 245, 276, 276, 281, 290, 290, 320, 320, 323, 329, 329, 342, 342, 348, 348, 349, 349, 369, 369, 388, 388, 400, 400, 416, 416, 422, 422, 423, 435, 455, 455, 465, 465, 477, 477, 488, 489, 489, 489, 495, 495, 502, 514, 514, 516, 522, 522, 587, 591, 591, 596, 606, 606, 611, 614, 636, 636, 655, 657, 665, 665, 693, 693, 705, 705, 719, 720, 746, 747, 757, 758], "ζ = 1/2": [53, 53, 53, 53, 104, 104, 148, 148, 148, 148, 166, 166, 227, 227, 227, 227, 234, 234, 237, 237, 284, 284, 284, 284, 304, 304, 324, 324, 324, 324, 345, 345, 345, 345, 359, 359, 359, 359, 395, 395, 395, 395, 419, 419, 419, 419, 430, 430, 461, 461, 461, 461, 477, 477, 487, 487, 490, 490, 490, 490, 510, 510, 519, 519, 519, 519, 591, 591, 597, 597, 597, 597, 613, 613, 651, 651, 651, 651, 656, 656, 700, 700, 700, 700, 719, 719, 746, 746, 757, 757]}}, "density_of_states": {"bin_width_cm-1": 40, "percent_of_modes": [0, 0, 1, 6, 7, 6, 7, 3, 9, 7, 7, 9, 6, 6, 5, 6, 2, 7, 5, 1]}, "mean_frequency_cm-1": 424, "mean_frequency_by_element_cm-1": {"Ga": 242, "Al": 418, "O": 506}, "debye_temperature_of_the_mean_frequency_K": 813, "widest_gap_cm-1": 0, "zero_point_energy_meV_per_atom": 78.8, "vibrational_free_energy_meV_per_atom": {"50 K": 79, "100 K": 78, "200 K": 73, "298 K": 61, "600 K": -7, "1000 K": -153}, "vibrational_entropy_J_per_K_mol_atoms": {"50 K": 0.4, "100 K": 2.2, "200 K": 8.2, "298 K": 14.3, "600 K": 28.6, "1000 K": 40.6}, "isochoric_heat_capacity_J_per_K_mol_atoms": {"50 K": 1.1, "100 K": 4.9, "200 K": 12.8, "298 K": 17.5, "600 K": 22.6, "1000 K": 24.1}, "isochoric_specific_heat_at_298_K_J_per_g_K": 0.552, "mean_on_site_force_constant_N_per_m": {"Ga": 296, "Al": 311, "O": 263}, "rms_displacement_along_one_axis_at_298_K_Å": {"Ga": 0.057, "Al": 0.057, "O": 0.062}, "rms_displacement_along_one_axis_at_0_K_Å": {"Ga": 0.035, "Al": 0.042, "O": 0.049}, "rms_displacement_by_axis_at_298_K_Å": {"Ga": {"c": 0.06, "perpendicular to c": 0.056}, "Al": {"c": 0.059, "perpendicular to c": 0.057}, "O": {"c": 0.065, "perpendicular to c": 0.06}}}, "ground_state": {"method": "r²SCAN", "program": "dft", "energy_above_hull_meV_per_atom": 20, "magnetic_order": "none"}, "notes_on_the_results": {"notes": ["The zone's boundary is listed only where a wave doubles the cell. The softest mode there has 60% of its kinetic energy on Ga, 29% on O and 11% on Al, and moves the atoms mostly perpendicular to c.", "The spectrum has no gap wider than 6 cm⁻¹."]}, "run_times": {"this_property": ["r²SCAN single point (30 atoms, 72 k-points): 27 s on 4 vCPUs (AMD EPYC).", "r²SCAN single point, 70 runs: from 16 s (30 atoms, 72 k-points) to 87 s (60 atoms, 36 k-points) on 16 vCPUs (AMD EPYC), summing to 51 min.", "r²SCAN DFPT permittivity and Born charges with their ground state (30 atoms, 50 k-points, further k-points of its own for the field's response): 25 s on 16 vCPUs (AMD EPYC).", "phonopy, phonon spectrum and thermal properties from given force constants (30 atoms): 26 s on 4 vCPUs (Intel Xeon).", "phonopy, phonon density of states from given force constants (30 atoms): 10 s on 4 vCPUs (Intel Xeon).", "phonopy, phonon dispersion from given force constants (30 atoms): 2 s on 4 vCPUs (Intel Xeon).", "Together these used 14 vCPU-hours."]}}